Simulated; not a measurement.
{"formula": "Sr2CoRhIn4", "space_group": "Amm2", "property": "magnetocrystalline anisotropy and orbital moments", "method": {"name": "r²SCAN with spin–orbit coupling, in the projected form, by second variation, summed by tetrahedra", "program": "dft", "known_error": "On 20 ferromagnetic metals in our tests, given their measured structures and orders, it had the measured easy direction for 16 and the anisotropy constant within a factor of two for 10, but another order can reverse its sign. r²SCAN has no unique form for spins that can tilt. On 60 random magnets with small cells, in the DFT code but with smearing, older PAW data and coarser k-meshes, the spin–orbit part in its multicollinear form, which we trust less, differed from the projected form's by a median of 21%, and had the other sign for 6. In the projected form, second variation came within 10% of self-consistent runs for 56 of the 58 of those that had both."}, "notes": ["The anisotropy is for 0 K, and includes the dipolar energy. We haven't tested the orbital moments against measurements.", "An element's sites are numbered as they come in the structure.", "The remaining notes are on the crystal's structure and ground state.", "r²SCAN puts the magnetic metals Cr, Fe and Co too low in energy beside many of their compounds, so one that has been made can seem unstable, most of all where that element is among its competing phases.", "r²SCAN can give a metal moments that are too large, or that the real one lacks, and can choose the wrong order."], "caution": "Some of these results are doubtful; see the notes after them.", "values": {"anisotropy_constant_MJ_per_m3": 0.064, "anisotropy_energy_meV_per_magnetic_atom": 0.078, "easy_axis": "b", "hard_axis": "c", "direction_is_clear_of_the_k_point_error": false, "spin_magnetisation_T": 0.08, "orbital_moments_μB": {"spins along b": {"Co": 0.102, "Rh": 0.005, "In1": -0.002, "In2": -0.006}, "spins along a": {"Co": 0.097, "Rh": 0.004, "In1": -0.001, "In2": -0.001}}}, "structure": {"cell": {"a": 7.91, "b": 4.373, "c": 11.272}, "sites": [["Sr", "2a", 0, 0, 0], ["Sr", "2b", 0.5, 0, 0.113], ["Co", "2a", 0, 0, 0.2785], ["Rh", "2b", 0.5, 0, 0.8382], ["In", "4c", 0.1941, 0, 0.7157], ["In", "4c", 0.305, 0, 0.3968]], "relaxed_in": "r²SCAN", "starting_structure": "a calculated one from the Open Quantum Materials Database"}, "ground_state": {"method": "r²SCAN", "program": "dft", "energy_above_hull_meV_per_atom": 130, "magnetic_order": "ferromagnetic"}, "notes_on_the_results": {"notes": ["Spin–orbit coupling is added to the collinear state by second variation. In r²SCAN the spin moments within atomic spheres are Sr1 −0.03, Co 1.69, Rh −0.07 μB.", "The easiest direction comes out as b. Spins along a cost 0.078 meV per magnetic atom more, and along c, the hardest, 0.120. The barrier between the first two is K = 0.064 MJ/m³, to within about 0.050 from the k-points and how they are summed. K is too near its error, so which direction is easier isn't settled.", "In meV per magnetic atom, the energy along a less that along b is made of +0.067 from spin–orbit coupling in second variation with smearing, +0.006 from removing the smearing and +0.005 from the dipolar fields between the atoms (without a sample's shape). Half the change in each element's spin–orbit energy is Sr +0.001, Co +0.088, Rh +0.045, In −0.080. That splits what two elements cause together equally between them, and would add up to the first part if second order were exact.", "Orbital moments are means over a site's atoms, projected on orthogonalised (Löwdin) atomic orbitals, in second variation, and positive where parallel to the atom's spin.", "The anisotropy field 2|K|/M would be 2.10 T and the hardness 3.70, but no field, magnetic hardness or energy product is given as a value, since K's sign isn't settled.", "The dipolar part is summed over the spin density of the run without spin–orbit coupling. It leaves out each atom's field on itself, taking an atom to be all the points that lie nearest to it.", "In its projected form, r²SCAN sees the spin density only along the direction that is being tested, so a tilt of the spins away from that direction has no exchange field.", "The finest k-mesh has 8,100 points. The directions' energies are summed on it by tetrahedra, which have no smearing but converge more slowly with the k-mesh. The density, the spin and orbital moments and the elements' shares have a Gaussian smearing of 0.1 eV. The PAW data and the cutoff, of 561 eV, are the defaults of the DFT code."]}, "run_times": {"this_property": ["r²SCAN single point (8 atoms, 300 k-points, spin-polarised): 75 s on 4 vCPUs (Intel Xeon).", "NumPy and SciPy, dipolar sum over the spin density: 6 s on 4 vCPUs (Intel Xeon).", "r²SCAN single point with force-theorem magnetic anisotropy, continued from the converged state, 2 runs (8 atoms, 300 k-points, spin-polarised): 9.0 min (2,400-point k-mesh for the non-self-consistent bands) and 25 min (8,100-point k-mesh for the non-self-consistent bands) on 4 vCPUs (Intel Xeon).", "Together these used 2.3 vCPU-hours."]}}